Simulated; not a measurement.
{"formula": "YN", "space_group": "Fm-3m", "property": "point defect", "of": {"defect": "Ni on Y's site"}, "method": {"name": "r²SCAN supercell at one k-point, searched from several starting structures in PBEsol, corrected for its size, and set against HSE06's band edges", "program": "VASP 6.6.1, with our DFT code for the band edges and the permittivity, and pydefect 0.10.1 for the correction", "known_error": "Twenty-nine levels of Ti to Cu, nearly all in tetrahedral semiconductors, were 0.2 eV from measured ones on average, but both in gaps of over 3.5 eV were 0.8 too high; formation energies were 0.5 eV off for Schottky and Frenkel pairs, nearly all in halides, and a like calculation of neutral oxygen vacancies was 0.8 eV off."}, "notes": ["Where Ni has a partly filled d or f shell, its levels are less sure, since r²SCAN misplaces such a shell.", "N₂ is taken as no richer than at 1000 K and 1 bar, and all else is at 0 K.", "Only the nearest neighbours are listed, so longer bonds may be left out."], "caution": "Some of these results are doubtful; see the notes after them.", "structure": {"cell": {"a": 4.896}, "sites": [["Y", "4a", 0, 0, 0], ["N", "4b", 0.5, 0.5, 0.5]], "relaxed_in": "r²SCAN", "starting_structure": "a measured one from the Crystallography Open Database"}, "values": {"host_band_gap_eV": 1.1, "stable_charges": null, "transition_levels": [{"charges": "0/-1", "above_valence_band_eV": null, "below_conduction_band_eV": null}], "formation_energy_with_fermi_level_at_valence_band_top_eV": {"0": null, "-1": 4.18, "-2": 6.13}, "formation_energy_with_fermi_level_in_mid_gap_eV": 3.63, "growth_for_these_energies": {"favours_the_defect": "most", "chemical_potentials_from_elements_at_0_K_eV": {"Ni": 0.0, "Y": -2.89}, "in_equilibrium_with": ["N₂ gas at 1000 K and 1 bar", "elemental Ni"]}, "unpaired_electrons": {"-1": 2}}, "ground_state": {"method": "r²SCAN", "program": "our DFT code", "energy_above_hull_meV_per_atom": 0, "magnetic_order": "none"}, "notes_on_the_results": {"notes": ["Charges from +1 to −3 were calculated, in a supercell of 54 atoms whose images lie 10.4 Å apart. There, at one mean-value k-point, away from Γ, VASP relaxed 25 defect structures with PBEsol, and then, with r²SCAN, the best at each charge that the defect held. A relaxation stops, often at its first step in the second functional, once it is predicted to gain under 4 meV more in the first or 8 meV in the second, and that gain is counted. One that runs out of steps may have up to 50 meV left. The size correction (after Kumagai and Oba) uses a static permittivity of 79.", "Aligned by the mean electrostatic potential, HSE06's valence-band top lies 0.49 eV below r²SCAN's, and its conduction-band bottom 0.02 eV above r²SCAN's, whose gap is 0.59 eV with the supercell's settings. Unless it is said below, a deep level stays put while those edges move, so its depth changes by that edge's shift.", "The level (0/−1) isn't given: a further hole may well be held like the one before it, but this method can't show how deeply. Whatever that state's energy, the charges +1 and −1 cross 0.14 eV above the valence-band top and 0.96 eV below the conduction-band bottom, so the acceptor level is at least that deep.", "At a charge of −1, with two unpaired electrons and 72% of the atoms' spin on one Ni, it has 6 N at 2.43 to 2.55 Å, where Y had 6 N at 2.45 Å. At a charge of +1, it has 3 N at 2.00 to 2.06 Å, where Y had 6 N at 2.45 Å (of which 3 N are now 2.76 to 2.79 Å away), and lies 0.4 Å off the site.", "These further numbers aren't settled. By r²SCAN's own states, at +1, 0, −1, −2 and −3, (0/−1) lies 0.15 eV inside the valence band. A carrier in a wide orbital is counted from its band edge there, and moves with it from r²SCAN to HSE06. The energy of so spread a hole depends on the cell. At its one k-point, the perfect crystal's highest filled level lies 0.32 eV below the valence-band top.", "Whether a charge more positive than 0 is stable isn't known, since that turns on an energy that this method can't give.", "These numbers aren't settled, and are only for information. The charges that came out stable are +1 and −1. With the Fermi level at the valence-band top, the formation energy came out at 3.90 eV at a charge of +1 and 4.18 eV or less at 0. A bound isn't a run's energy, but that of the next charge with a weakly bound carrier added. Counted from the valence-band top, the runs put the level (+1/−1) at 0.14 eV.", "With the Fermi level at the valence-band top, the formation energy is 8.24 eV at a charge of −3. By these runs that charge is never stable, and in a larger cell the defect may not keep it.", "The remaining notes are on the crystal's structure and ground state.", "At its size, the gap in r²SCAN is typically 20 to 40% too narrow, by our tests, and can be under half the real one."]}, "run_times": {"this_property": ["Our DFT code, r²SCAN single point (2 atoms, 7×7×7 k-mesh): 4 s on 4 vCPUs (AMD EPYC).", "Our DFT code, HSE06 single point (2 atoms, 8×8×8 k-mesh): 4 s on 16 vCPUs (AMD EPYC).", "Our DFT code, r²SCAN single point with band energies (2 atoms, 9×9×9 k-mesh, bands at 4 k-points): 7 s on 4 vCPUs (Intel Xeon).", "Our DFT code, r²SCAN DFPT Γ-point phonons, permittivity and Born charges with their ground state (2 atoms, 9×9×9 k-mesh, 15×15×15 k-mesh for the density and further k-points of its own for the field's response): 22 s on 4 vCPUs (Intel Xeon).", "pydefect, finite-size charge corrections, 25 runs: 1 to 3 s each on 4 vCPUs, summing to 55 s.", "Its runs, timed or not, include those on the perfect crystal, and any on an element, but not those behind its hull of competing phases."]}}